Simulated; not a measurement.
{"formula": "NaAlP2S6", "space_group": "Fdd2", "property": "effective masses", "method": {"name": "r²SCAN without spin–orbit coupling or phonons, as the bare bands' conductivity masses, averaged over each edge's carriers at 300 K", "program": "The DFT code and BoltzTraP2 26.3.1", "known_error": "We have no test on bands as narrow as its holes', whose masses depend strongly on the functional, and whose real carriers often hop as small polarons, while in our tests the electrons' masses of 12 semiconductors were 8% off HSE06's."}, "notes": ["A carrier's mass is the harmonic mean over directions.", "The distance to the next band is the least at one k-point, among the states within 0.1 eV of the edge.", "Coordinates of k are in the reciprocal axes of the conventional cell.", "The remaining notes are on the crystal's structure and ground state.", "The gap in r²SCAN is typically 20 to 30% too narrow, by our tests."], "values": {"electron_mass_mₑ": 0.88, "electron_masses_by_direction_mₑ": {"along c": 0.38, "along a": 2.2, "along b": 3.2}, "electron_density_of_states_mass_mₑ": 1.4, "effective_density_of_conduction_states_at_300_K_per_cm3": 4.3e+19, "conduction_bottom_at": "Γ", "distance_to_the_next_conduction_band_eV": 0.69, "hole_mass_mₑ": 3.7, "hole_masses_by_direction_mₑ": {"along c": 2.3, "along b": 4.6, "along a": 6.1}, "hole_density_of_states_mass_mₑ": 8.1, "effective_density_of_valence_states_at_300_K_per_cm3": 5.8e+20, "valence_top_at": "near k = (0.45, 0.29, 0)", "distance_to_the_next_valence_band_eV": 0.0}, "structure": {"cell": {"a": 8.198, "b": 11.026, "c": 20.862}, "sites": [["Na", "8a", 0, 0, 0], ["Al", "8a", 0, 0, 0.3361], ["P", "16b", 0.1102, 0.4409, 0.6758], ["S", "16b", 0.0038, 0.2786, 0.8487], ["S", "16b", 0.03, 0.2392, 0.5099], ["S", "16b", 0.034, 0.267, 0.668]], "relaxed_in": "r²SCAN", "starting_structure": "a calculated one from the Materials Project"}, "ground_state": {"method": "r²SCAN", "program": "dft", "energy_above_hull_meV_per_atom": 0, "magnetic_order": "none"}, "run_times": {"this_property": ["r²SCAN single point with band energies, 5 runs (20 atoms, 24 k-points): from 10 s (bands at 27 k-points) to 42 s (bands at 320 k-points) on 16 vCPUs (AMD EPYC), summing to 2.4 min.", "r²SCAN single point with band energies (20 atoms, 24 k-points, bands at 1 k-point): 14 s on 4 vCPUs (AMD EPYC).", "BoltzTraP2, band interpolation and Boltzmann transport (20 atoms, 7 bands, 401 irreducible k-points): 4 s on 4 vCPUs (AMD EPYC).", "Together these used 39 vCPU-minutes."]}}